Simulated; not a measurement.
{"material": "amorphous Si₉₅Al₅ oxynitride with 85% N", "family": "silicate glasses and oxynitrides", "design": {"base": "Si", "second": "Al", "second_percent": 5, "third": null, "third_percent": 0, "fourth": null, "fourth_percent": 0, "nitrogen": 85}, "nominal_atomic_percent": {"Al": 2.1, "N": 49.37, "O": 8.71, "Si": 39.82}, "method": "One cell of this glass, which learned potentials quenched from the melt and DFT then relaxed. One cell's values scatter about the glass's. Springs kept the hot anions from pairing. So fast a quench leaves more disorder than a real glass has, and the composition may really crystallise or unmix. VASP then calculated the cells in r²SCAN+rVV10 at one k-point, without spin. A cell counts as relaxed if no force is over 0.15 eV/Å. A learned potential proposes how the ions follow a strain or a field, and directions in which it slides are pinned. That can leave one cell's modulus a fifth too high. The moduli are Voigt's averages, an upper bound. Neighbours are counted within 1.32 times the cation's usual distance to its three nearest anions, and their means are over the cations. The mean bond length averages each kind of bond's median. The formation energy is from the elements' crystals and molecules, whose runs had their own cutoff and k-meshes, with no correction. The electrons' responses are plain r²SCAN's. The spectrum is of independent electrons on a finer mesh, with the empty bands raised by HSE06's shift. Tauc's line is fitted where α is 30,000 to 200,000 per cm, and no gap is given where it ends well below the cells' lowest transitions. The index is at 633 nm, from ε∞ in a finite field, with that spectrum's dispersion.", "check_against_measurements": {"summary": "Against measurements on dense films and bulk glasses of oxides and oxynitrides, this method's mean error, and its root-mean-square error in a change, were: density 1% low and 5% (45 cases); Young's modulus 18% low and 21% (29 cases); index 1% high and 3% (34 cases); dielectric constant κ 3% low and 37% (76 cases); Tauc gap 13% low and 23% (31 cases, and 1 with no value). Over amorphous materials of all sorts, they were 1% high and 2% for 50 bond lengths, and 1% high and 13% for 53 coordination numbers. No formation energy or thermal conductivity was compared.", "properties": {"density": {"bar": "met", "least_change_taken_as_resolved": "12%"}, "Young's modulus": {"bar": "missed, with an error in a change of 21% (23% among films), against a bar of 11% and 64% for predicting no change", "least_change_taken_as_resolved": "26%"}, "refractive index": {"bar": "missed, with an error in a change of 4.1% among films, against a bar of 3.5% and 19% for predicting no change", "least_change_taken_as_resolved": "7%"}, "dielectric constant κ": {"bar": "missed, with an error in a change of 37% (45% among films), against a bar of 15% and 90% for predicting no change", "least_change_taken_as_resolved": "57%"}, "Tauc gap": {"bar": "missed, with an error in a change of 23%, against a bar of 9% and 39% for predicting no change", "least_change_taken_as_resolved": "26%"}, "mean bond length": {"bar": "missed, with an error in a change of 2.7% among films, against a bar of 2% and 22% for predicting no change", "least_change_taken_as_resolved": "4%"}, "mean coordination number": {"bar": "missed, with an error in a change of 13% (15% among films), against a bar of 10% and 69% for predicting no change", "least_change_taken_as_resolved": "17%"}}}, "atoms_in_the_cell": {"Al": 2, "N": 48, "O": 9, "Si": 39}, "density_g_per_cm3": 3.081, "youngs_modulus_gpa": 229.038, "mean_coordination": 4.0, "mean_bond_length_angstrom": 1.736, "formation_energy_ev_per_atom": -1.339, "static_dielectric_constant": 8.652, "refractive_index": 1.991, "tauc_gap_ev": 4.81, "bulk_modulus_gpa": 154.325, "shear_modulus_gpa": 91.422, "electronic_dielectric_constant": 3.861, "hse06_gap_between_levels_at_gamma_ev": 4.42, "failures": [], "structure_from_the_learned_potential": {"cubic_cell_side_angstrom": 10.195, "positions_angstrom": {"Al": [[8.701, 8.141, 8.311], [0.448, 7.641, 3.034]], "N": [[8.061, 5.105, 1.52], [6.188, 1.277, 2.616], [8.174, 0.006, 0.962], [1.606, 6.198, 2.935], [9.895, 0.642, 3.269], [4.01, 7.452, 2.039], [4.098, 7.431, 9.354], [0.309, 8.585, 1.455], [4.626, 3.963, 9.016], [7.332, 0.885, 7.413], [6.31, 5.86, 10.116], [8.329, 7.473, 6.636], [7.057, 3.62, 7.214], [3.611, 1.751, 0.37], [3.366, 7.728, 4.76], [5.986, 5.96, 2.732], [3.705, 3.051, 6.333], [4.606, 0.235, 8.376], [4.529, 0.29, 4.783], [1.987, 3.115, 8.075], [6.05, 6.108, 7.703], [1.89, 1.282, 5.077], [2.598, 8.359, 7.32], [7.577, 3.569, 9.496], [0.465, 3.556, 3.11], [8.586, 2.509, 1.613], [0.073, 4.266, 0.058], [9.61, 2.067, 8.308], [1.866, 0.68, 7.661], [5.17, 9.503, 0.686], [6.831, 8.633, 8.927], [8.983, 6.85, 9.629], [2.788, 5.569, 7.381], [2.719, 4.216, 1.204], [10.074, 9.312, 8.82], [8.749, 5.038, 5.119], [0.064, 4.948, 7.891], [3.934, 5.203, 4.233], [6.02, 3.858, 4.727], [5.837, 8.689, 3.706], [0.759, 6.733, 5.894], [1.412, 6.945, 9.472], [5.67, 8.634, 6.508], [2.493, 9.433, 10.146], [7.104, 7.818, 1.388], [8.667, 2.579, 5.229], [0.69, 1.224, 1.035], [9.765, 0.25, 6.177]], "O": [[1.121, 8.902, 4.546], [6.383, 1.434, 10.124], [1.061, 4.024, 5.613], [5.387, 3.67, 1.338], [2.757, 0.374, 2.581], [7.335, 0.206, 4.849], [3.721, 2.585, 3.659], [6.35, 6.518, 5.126], [9.193, 7.419, 3.922]], "Si": [[5.777, 7.608, 2.464], [2.991, 9.781, 8.238], [3.868, 8.363, 0.613], [0.1, 5.812, 9.361], [2.3, 2.052, 6.653], [9.873, 3.78, 4.721], [3.252, 1.076, 3.989], [6.657, 7.187, 6.527], [4.727, 8.778, 5.016], [2.768, 6.961, 8.369], [8.666, 3.837, 0.58], [6.303, 4.963, 1.448], [1.96, 7.952, 5.724], [8.249, 0.994, 5.865], [4.896, 0.782, 10.021], [9.751, 10.086, 1.647], [7.504, 3.839, 5.604], [6.899, 9.186, 0.444], [3.986, 3.473, 0.455], [0.53, 0.276, 4.745], [6.352, 4.535, 8.582], [0.873, 8.514, 10.015], [1.196, 5.285, 6.678], [6.074, 0.223, 3.821], [0.431, 3.426, 8.681], [3.229, 6.575, 3.404], [5.638, 5.416, 4.235], [7.855, 6.52, 0.599], [2.343, 0.797, 1.039], [3.438, 4.006, 7.79], [5.715, 7.066, 9.036], [6.097, 9.836, 7.673], [0.15, 0.497, 7.823], [7.864, 2.431, 8.2], [4.283, 3.577, 4.798], [10.092, 2.131, 2.335], [7.266, 1.43, 1.425], [9.224, 6.711, 5.378], [1.558, 4.622, 2.232]]}}, "structure_relaxed_by_dft": {"cubic_cell_side_angstrom": 10.194, "positions_angstrom": {"Al": [[8.689, 8.139, 8.316], [0.449, 7.647, 3.047]], "N": [[8.053, 5.111, 1.524], [6.165, 1.272, 2.595], [8.176, 0.002, 0.973], [1.595, 6.197, 2.927], [9.905, 0.64, 3.276], [4.009, 7.451, 2.038], [4.097, 7.428, 9.357], [0.316, 8.574, 1.456], [4.627, 3.958, 9.018], [7.331, 0.891, 7.407], [6.308, 5.853, 10.106], [8.322, 7.473, 6.641], [7.063, 3.625, 7.217], [3.61, 1.752, 0.369], [3.367, 7.722, 4.76], [5.971, 5.959, 2.727], [3.716, 3.048, 6.334], [4.604, 0.235, 8.369], [4.524, 0.29, 4.78], [1.996, 3.104, 8.075], [6.046, 6.107, 7.702], [1.892, 1.282, 5.079], [2.597, 8.356, 7.321], [7.582, 3.573, 9.497], [0.469, 3.556, 3.11], [8.582, 2.513, 1.625], [0.077, 4.264, 0.078], [9.612, 2.064, 8.309], [1.862, 0.675, 7.659], [5.164, 9.503, 0.673], [6.829, 8.634, 8.918], [8.985, 6.846, 9.633], [2.794, 5.566, 7.377], [2.736, 4.241, 1.204], [10.07, 9.302, 8.814], [8.754, 5.043, 5.125], [0.079, 4.938, 7.901], [3.933, 5.204, 4.234], [6.024, 3.857, 4.723], [5.831, 8.695, 3.698], [0.758, 6.734, 5.899], [1.41, 6.942, 9.464], [5.669, 8.63, 6.505], [2.491, 9.436, 10.14], [7.087, 7.818, 1.367], [8.675, 2.586, 5.243], [0.691, 1.224, 1.041], [9.761, 0.248, 6.178]], "O": [[1.126, 8.897, 4.548], [6.396, 1.418, 10.113], [1.059, 4.027, 5.612], [5.397, 3.656, 1.33], [2.759, 0.376, 2.579], [7.325, 0.23, 4.839], [3.719, 2.591, 3.656], [6.346, 6.518, 5.117], [9.187, 7.435, 3.929]], "Si": [[5.778, 7.612, 2.459], [2.99, 9.779, 8.236], [3.861, 8.362, 0.614], [0.1, 5.805, 9.366], [2.319, 2.037, 6.656], [9.874, 3.783, 4.72], [3.248, 1.081, 3.99], [6.648, 7.183, 6.521], [4.725, 8.774, 5.017], [2.771, 6.957, 8.368], [8.66, 3.841, 0.591], [6.293, 4.962, 1.448], [1.968, 7.944, 5.727], [8.252, 0.998, 5.859], [4.896, 0.788, 10.015], [9.754, 10.074, 1.654], [7.506, 3.843, 5.607], [6.892, 9.197, 0.44], [3.988, 3.472, 0.453], [0.532, 0.269, 4.752], [6.345, 4.537, 8.591], [0.87, 8.508, 10.011], [1.198, 5.285, 6.678], [6.061, 0.227, 3.812], [0.442, 3.418, 8.692], [3.222, 6.571, 3.396], [5.638, 5.412, 4.229], [7.847, 6.518, 0.594], [2.342, 0.797, 1.037], [3.442, 4.002, 7.788], [5.712, 7.068, 9.034], [6.095, 9.84, 7.661], [0.147, 0.493, 7.822], [7.868, 2.431, 8.204], [4.283, 3.58, 4.797], [10.09, 2.131, 2.341], [7.271, 1.429, 1.428], [9.221, 6.718, 5.383], [1.559, 4.622, 2.228]]}}, "run_times": ["melt and quench on the learned potential PET-MAD-S 1.6 (with VASP's single points, to correct its pressure), 6 runs (98 to 100 atoms): 6,793 to 10,502 s each on 4 vCPUs (AMD EPYC).", "r²SCAN+rVV10 relaxation in VASP, 6 runs (98 to 100 atoms): 164 to 418 s each on 16 vCPUs (AMD EPYC, Intel Xeon).", "r²SCAN response to a field in VASP, 4 runs (98 to 100 atoms): 452 to 946 s each on 16 vCPUs (AMD EPYC, Intel Xeon).", "r²SCAN+rVV10 force constants in VASP, 4 runs (98 to 100 atoms): 332 to 549 s each on 16 vCPUs (AMD EPYC, Intel Xeon).", "r²SCAN+rVV10 elastic constants in VASP, 6 runs (98 to 100 atoms): 464 to 794 s each on 16 vCPUs (AMD EPYC, Intel Xeon).", "HSE06 levels in VASP, 4 runs (98 to 100 atoms): 92 to 122 s each on 16 vCPUs (AMD EPYC, Intel Xeon).", "r²SCAN optical spectrum in VASP, 4 runs (98 to 100 atoms): 408 to 471 s each on 16 vCPUs (AMD EPYC)."]}